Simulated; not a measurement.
{"formula": "HgGaSeBr", "space_group": "P3m1", "property": "relaxed structure and formation energy", "method": {"name": "r²SCAN+rVV10", "program": "our DFT code", "known_error": "On layered crystals in our tests, it missed measured formation enthalpies by 0.08 eV per atom and volumes by 1.9% on average. Its competing phases and elements may have used any of our builds. Put on one zero, their energies agreed within 0.13 meV per atom in nine of ten, but about one magnetic run in fifty ended in another state."}, "notes": ["A learned potential took the relaxation's first steps, and DFT finished it. No distortion of lower symmetry was looked for, except any that an order of spins or orbitals brings, so the crystal may be unstable against one.", "The values with spin–orbit coupling rest on a further run, with no atom moved. All the others leave it out. In our tests on six compounds, our DFT code and VASP differed by 0.01 eV per atom on average in the coupling's effect on the formation energy.", "The hull is built from a list of measured and predicted phases of these elements, in the same method. Most of those were relaxed by a learned potential and then loosely by DFT, which in a few left the potential's cell as it was.", "Our list of phases has no other structure of this formula, so none was compared.", "The gap in r²SCAN+rVV10 is typically 20 to 30% too narrow, by our tests."], "caution": "Some of these results are doubtful; see the notes after them.", "structure": {"cell": {"a": 3.778, "c": 9.298}, "sites": [["Hg", "1a", 0, 0, 0], ["Ga", "1b", "1/3", "2/3", 0.4458], ["Se", "1c", "2/3", "1/3", 0.3266], ["Br", "1b", "1/3", "2/3", 0.6902]], "relaxed_in": "r²SCAN+rVV10", "before_relaxation": {"source": "a calculated one from the Alexandria database", "space_group": "Cm", "cell": {"a": 6.697, "b": 3.866, "c": 10.71, "beta": 101.23}, "sites": [["Hg", "2a", 0, 0, 0], ["Ga", "2a", 0.1962, 0, 0.565], ["Se", "2a", 0.5626, 0, 0.6714], ["Br", "2a", 0.1276, 0, 0.347]]}}, "values": {"formation_energy_eV_per_atom": -0.552, "energy_above_hull_meV_per_atom": 69, "cohesive_energy_eV_per_atom": 2.54, "band_gap_eV": 1.34, "gap_is_direct": false, "least_direct_gap_eV": 2.1, "density_g_per_cm3": 6.2, "volume_Å3_per_atom": 28.73, "magnetic_order": "none", "formation_energy_with_spin_orbit_eV_per_atom": -0.53, "band_gap_with_spin_orbit_eV": 1.33, "least_direct_gap_with_spin_orbit_eV": 2.01, "dimensions_of_bonding": 2, "is_polar": true, "nearest_neighbours_Å": {"Ga–Br": 2.27, "Ga–Se": 2.45, "Hg–Br": 3.61}, "neighbours": {"Hg": "3 Br at 3.61 Å [HgBr₃, with angles of 63°]", "Ga": "1 Br at 2.27 Å and 3 Se at 2.45 Å [GaBrSe₃ tetrahedron, angles 101 to 117°]", "Se": "3 Ga at 2.45 Å", "Br": "1 Ga at 2.27 Å and 3 Hg at 3.61 Å"}, "shortest_distances_of_other_pairs_Å": {"Hg–Se": 3.74, "Hg–Hg": 3.78, "Ga–Ga": 3.78}, "lowest_mixture_of_other_formulas": [{"formula": "GaSeBr", "space_group": "Pmn2_1", "share_of_atoms": 0.75, "formation_energy_eV_per_atom": -0.829, "structure_is_from": "Alexandria"}, {"formula": "Hg", "share_of_atoms": 0.25}], "energy_above_that_mixture_meV_per_atom": 69}, "notes_on_the_results": {"notes": ["The crystal's relaxation moved far from the starting structure.", "The crystal's relaxation began in space group Cm with 4 atoms in the primitive cell, and ended within 0.03 Å of the higher symmetry of space group P3m1.", "Through its 3 Br, Hg shares corners with 6 Hg (Hg–Br–Hg 63°) and 3 Ga. Through its 3 Se and 1 Br, Ga shares corners with 3 Hg and 6 Ga (Ga–Se–Ga 101°).", "The strongest bonds, judged by their lengths, form layers, and the shortest contact between those is Hg–Se at 3.74 Å.", "The formation energy is relative to solid Hg, α-Ga, trigonal Se and solid Br₂.", "No moments survive from a start with parallel spins.", "The band gap is indirect, from a point near k = (0.33, 0.33, 0.5) to A. The least direct gap lies at M. Here k is in the reciprocal axes of the conventional cell."]}, "run_times": {"relaxation_and_ground_state": ["The learned potential PET-MAD, first guess at the structure, which DFT may not use (4 atoms): 10 s on 4 vCPUs (AMD EPYC).", "Our DFT code, r²SCAN+rVV10 single point, 2 runs (4 atoms): 3 s (60 k-points) and 11 s (72 k-points, spin-polarised) on 4 vCPUs.", "Our DFT code, r²SCAN+rVV10 relaxation, 2 runs (4 atoms, 72 k-points): 7 s (6 steps) and 14 s (9 steps) on 4 vCPUs (AMD EPYC).", "Our DFT code, r²SCAN+rVV10 relaxation (4 atoms, 320 k-points, 5 steps): 12 s on 16 vCPUs (Intel Xeon).", "Our DFT code, r²SCAN+rVV10 single point with band energies, 3 runs (4 atoms, 72 k-points): from 6 s (bands at 59 k-points) to 18 s (bands at 165 k-points) on 4 vCPUs, summing to 33 s.", "Our DFT code, r²SCAN+rVV10+SOC single point with band energies (4 atoms, 60 k-points, bands at 11 k-points): 7 s on 4 vCPUs (AMD EPYC).", "Together these used 8.9 vCPU-minutes."]}}